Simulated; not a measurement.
{"formula": "Zr3NbZn2", "space_group": "Cmmm", "property": "orbital make-up of the electronic states", "method": {"name": "r²SCAN, with Löwdin's projections of the states", "program": "our DFT code", "known_error": "In our tests on 61 crystals, our DFT code and VASP agreed within 0.05 eV on a centre and 1 point on a share nine times in ten, but another choice of orbitals often changes a share by 10 to 60% of itself, and typically moves a centre by 0.1 eV, or by 0.3 for an early metal's d and 0.7 for a metal's p."}, "notes": ["Our DFT code projects the states on free atoms' orbitals, made orthogonal by Löwdin's method, and our own script averages over energy, so counts and shares are approximate.", "A shell's centre is the mean energy of the middle 80% of its filled states, over all its element's atoms, and its marks are the means around their 10% and 90% points. Its count includes its share of the bonds, so a formally empty shell has one too.", "In our tests against measurement (in arXiv:1505.05245 and arXiv:2007.11150), r²SCAN put the d states of Zn and Cd 1.6 to 3.2 eV too high.", "Energies are from the Fermi level, and states are counted down to −17 eV. A shell may have gaps between its marks, so its centre is a mean and needn't be a level. Weight in a distant band can pull a mark far out, and the centre too.", "Densities of states are of both spins, and are converged to about 5%, except beside narrow peaks and in dips. Those at the Fermi level are averaged over about 0.1 eV, so beside a steep edge they take in its tail.", "The rest of the states lies in shells that aren't named, such as most elements' outer s, or in no orbital, as between the atoms. Most metals' empty p shells aren't projected on, so their neighbours' counts and shares take in part of that weight."], "structure": {"cell": {"a": 4.823, "b": 14.478, "c": 6.571}, "sites": [["Zr", "4k", 0, 0, 0.2494], ["Zr", "8n", 0, 0.3342, 0.249], ["Nb", "4i", 0, 0.166, 0], ["Zn", "2b", 0.5, 0, 0], ["Zn", "2c", 0.5, 0, 0.5], ["Zn", "4j", 0, 0.1668, 0.5]], "relaxed_in": "r²SCAN", "starting_structure": "a calculated one from the Alexandria database"}, "values": {"filled_shells": {"Zr 4d": {"electrons_per_atom": 3.3, "centre_eV": -1.49, "lower_mark_eV": -4.0, "upper_mark_eV": -0.3}, "Nb 4d": {"electrons_per_atom": 4.5, "centre_eV": -1.27, "lower_mark_eV": -2.8, "upper_mark_eV": -0.3}, "Zn 3d": {"electrons_per_atom": 9.9, "centre_eV": -7.12, "lower_mark_eV": -7.3, "upper_mark_eV": -7.0}}, "states_at_the_fermi_level_per_eV_per_atom": 0.99, "mean_states_per_eV_per_atom_in_ranges_from_the_fermi_level": {"−1.5 to 0 eV": 1.08, "−0.3 to 0 eV": 0.91, "0 to 0.3 eV": 1.03, "0 to 1.5 eV": 0.64}, "shares_at_the_fermi_level_percent": {"Zr 4d": 54, "Nb 4d": 26, "Zn 3d": 1, "the rest": 19}, "states_at_the_fermi_level_per_eV_per_atom_of_its_element": {"Zr 4d": 1.07, "Nb 4d": 1.56, "Zn 3d": 0.019}}, "ground_state": {"method": "r²SCAN", "program": "our DFT code", "energy_above_hull_meV_per_atom": 58, "magnetic_order": "none"}, "notes_on_the_results": {"notes": ["Within 1.5 eV of the Fermi level the density of states, per eV and atom and averaged over about 0.1 eV, is highest (1.43) at −0.45 eV. It stays above half of that from −1.38 to +0.38 eV. Within 1.5 eV of the Fermi level it is lowest (0.27) at +0.70 eV."]}, "run_times": {"this_property": ["Our DFT code, r²SCAN single point with density of states (12 atoms, 384 k-points, 1,960-point k-mesh for the density of states): 42 s on 16 vCPUs (AMD EPYC)."]}}